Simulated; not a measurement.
{"material": "amorphous SiO₂/largely crystalline HfO₂ with an oxide layer of 50% Dy and 50% Pr", "family": "dipole layers between amorphous silica and largely crystalline hafnia", "design": {"dopant": "Pr", "codopant": "Dy", "share": 50}, "added_cations_1e14_per_cm2": {"Dy": 3.63, "Pr": 3.63}, "method": "Learned potentials made this structure. NEP89 quenched the two films, and PET-MAD relaxed them, and then, with every mass set to 25 u, melted the middle of the stack at 5000 K, held it at 3200 K for 4.5 ps, cooled it to 1400 K in 9 ps and then to 100 K, and relaxed it. r²SCAN in our DFT code at 500 eV (PAW, Γ point, dipole correction) then relaxed it for up to 12 steps, towards 0.12 eV/Å. Atoms tagged 0 stayed where the potentials put them, and those tagged 2 moved as one body. The undoped stacks' and crystalline oxides' values were calculated beforehand in our DFT code, with the same PAW files. A threshold shift is the vacuum step of a blank, which is the same stack with a layer of HfO₂, less this stack's. The learned potential is poor for open 4f shells, so it melted Y in place of Dy, and only the DFT relaxation tells the two apart. There Dy is trivalent, with its 4f electrons held in the core, so their levels are left out of the gap. The learned potential is poor for open 4f shells, so it melted La in place of Pr, and only the DFT relaxation tells the two apart. There Pr is trivalent, with its 4f electrons held in the core, so their levels are left out of the gap.", "check_against_measurements": "This method missed its check: for six elements, differences between mean shifts were 0.32 V off, where 0.25 was allowed and predicting no change gives 0.44. That supports a large change's direction, and not its size. The other quantities are unchecked. Measured with Dy alone, in other stacks: about −0.25 V from a 1 nm cap, of which an unknown share reached the interface (Van Elshocht et al., Journal of Vacuum Science and Technology B 27, 209, 2009). No measured shift was compared for Pr.", "limits": "There is no silicon channel, gate metal or fixed charge, and the layer was put at the interface by hand. The potentials have no explicit long-range electrostatics. PET-MAD's energies favour large dipoles more than r²SCAN's do, so it probably exaggerates differences between layers. The slab's free faces can set its gap. The melt's height is fixed by an assumed volume for each oxide, which the added thickness mostly repeats.", "note": "This is one small glass. Its step scatters from glass to glass by 0.6 to 1.2 V, depending on the layer, so only the mean of many is a prediction. A state's shares are as our DFT code divides it among the atoms, and another division would give other shares.", "caution": "Some of these results are doubtful; see the notes after them.", "zero_of_the_shifts": "The blank only adds HfO₂ to HfO₂, which should shift nothing, yet its vacuum step lies 0.26 ± 0.05 V from that of the stack with no layer, for an unknown cause. So the zero of these shifts is unsure by about that much, and those from the blank were mostly more negative than the measured ones.", "threshold_shift_of_all_cells_V": {"mean": -0.549, "standard_error": 0.068, "cells": 128, "mean_from_the_stack_with_no_layer": -0.284}, "r2SCAN": {"vacuum_step_hafnia_less_silica_eV": -0.396, "slab_gap_eV": 3.799, "highest_filled_state_shares": {"O": 0.95, "Si": 0.0, "Hf": 0.02, "Dy": 0.01, "Pr": 0.02}, "lowest_empty_state_shares": {"O": 0.57, "Si": 0.06, "Hf": 0.12, "Dy": 0.02, "Pr": 0.24}, "threshold_shift_V": -1.197, "largest_force_left_eV_per_angstrom": 0.114, "dopants": {"Dy": {"effective_coordination_number": 5.45, "oxygen_bond_angstrom": 2.249, "share_of_its_oxygens_on_Si": 0.15, "share_of_its_oxygens_on_Hf": 0.8}, "Pr": {"effective_coordination_number": 4.54, "oxygen_bond_angstrom": 2.353, "share_of_its_oxygens_on_Si": 0.31, "share_of_its_oxygens_on_Hf": 0.62}}, "Si_O_Si_bridges": 44, "oxygens_on_one_Si": 8, "O_O_bonds": 0}, "structure_from_the_learned_potentials": {"cell_angstrom": [10.5, 10.5, 29.0], "elements": "O O O Si O O Si O O Si Si Si O O Si Si O Si O Si O Si Si Si O O Si O Si O O O Si Si O O Si O O Si O O Si O O O O O O O O O O Si O Si Si O O Si O O O O O O O O Si O O O O O O O Hf Hf Hf Hf Hf Hf O Hf O Hf O O O O Hf O Hf O O O Hf O O Hf O O O O O O Hf Hf O O O O Hf Hf O O O O O O O O O O Hf O O O O O Hf Hf Hf Hf O Hf O Hf O O O O O Hf O O O Dy O O Pr O O O Pr Pr Dy Pr Dy O O O Dy O", "tags": "10010000100000111011110111110010001010000100001011110011000110000111010121122221211111121222112222112211111121212121211121222121221122221212122111111111111111111111", "positions_angstrom": [[9.485, 1.194, 16.354], [1.394, 6.51, 7.387], [8.62, 4.161, 5.13], [0.678, 6.453, 10.969], [8.257, 10.079, 8.669], [5.277, 7.773, 5.601], [3.845, 8.242, 6.169], [9.301, 0.424, 6.568], [4.768, 8.282, 10.136], [4.896, 7.31, 8.88], [1.675, 0.043, 8.755], [8.517, 4.153, 8.257], [9.757, 8.275, 7.301], [2.667, 0.768, 7.718], [7.831, 10.213, 10.255], [7.14, 2.429, 11.019], [5.785, 2.202, 11.936], [6.628, 7.547, 6.455], [4.469, 5.895, 9.596], [2.572, 0.16, 11.866], [4.085, 2.014, 9.861], [7.827, 8.003, 12.372], [4.367, 3.67, 6.172], [5.276, 9.187, 11.345], [8.192, 1.196, 10.877], [7.888, 6.437, 11.807], [8.539, 5.126, 11.127], [2.096, 5.643, 10.769], [2.022, 5.938, 6.004], [6.277, 7.185, 8.022], [8.424, 9.003, 11.177], [3.202, 4.806, 6.038], [3.911, 0.792, 6.707], [8.727, 9.536, 7.219], [6.513, 2.705, 9.523], [3.847, 7.892, 7.773], [8.056, 1.218, 15.5], [3.892, 2.138, 5.749], [4.679, 3.568, 7.762], [0.535, 7.675, 8.107], [0.061, 2.708, 6.298], [1.081, 7.035, 18.145], [7.195, 4.681, 5.8], [7.486, 8.92, 6.387], [1.434, 8.998, 8.351], [0.747, 5.16, 5.287], [7.253, 2.608, 15.728], [3.81, 9.864, 5.927], [0.144, 7.1, 9.58], [3.091, 4.291, 14.561], [6.22, 8.455, 12.453], [6.213, 10.237, 10.51], [7.202, 4.192, 7.338], [10.064, 4.243, 5.949], [7.925, 3.708, 11.698], [3.726, 5.625, 11.034], [5.148, 2.332, 8.69], [7.341, 6.294, 5.739], [0.371, 0.977, 8.554], [4.277, 2.485, 11.388], [2.11, 0.053, 10.322], [2.702, 7.331, 5.415], [9.688, 4.899, 7.4], [8.979, 2.593, 8.374], [5.714, 4.137, 5.322], [10.164, 5.145, 11.303], [3.885, 4.034, 11.484], [8.235, 5.038, 9.555], [9.943, 1.676, 7.422], [4.174, 6.395, 12.331], [5.21, 1.019, 7.703], [3.982, 9.838, 12.092], [9.969, 0.947, 23.87], [3.25, 7.778, 14.804], [10.034, 4.635, 19.993], [1.22, 3.34, 21.855], [2.972, 4.757, 22.336], [1.22, 2.095, 23.442], [8.225, 7.339, 23.446], [9.755, 6.119, 18.392], [6.472, 4.758, 22.335], [8.266, 3.395, 19.561], [7.53, 1.925, 18.481], [8.302, 8.69, 19.692], [9.971, 9.928, 20.186], [3.052, 0.526, 18.556], [4.14, 9.307, 17.977], [8.231, 8.589, 21.863], [6.607, 5.4, 15.406], [1.221, 5.868, 22.055], [9.972, 10.004, 22.348], [1.223, 8.589, 21.862], [10.156, 0.558, 18.28], [2.885, 7.376, 20.021], [9.975, 8.636, 23.825], [2.971, 8.638, 23.818], [8.221, 2.092, 23.44], [2.969, 3.39, 23.811], [5.012, 1.32, 19.032], [6.207, 6.113, 17.338], [9.97, 3.388, 23.816], [4.72, 0.619, 22.052], [4.298, 6.021, 16.678], [8.715, 1.008, 14.014], [9.986, 2.124, 19.55], [3.0, 9.856, 20.251], [4.634, 8.452, 19.761], [1.235, 3.233, 19.538], [4.723, 5.872, 22.047], [8.331, 4.592, 17.882], [6.468, 3.389, 23.806], [3.042, 4.51, 20.119], [2.969, 10.006, 22.345], [5.918, 1.917, 17.293], [2.976, 6.195, 23.864], [6.459, 4.141, 20.201], [8.223, 0.616, 22.056], [9.892, 7.382, 19.983], [1.437, 1.75, 17.864], [2.832, 2.046, 19.934], [2.97, 0.949, 23.867], [8.771, 9.614, 17.953], [1.219, 0.617, 22.058], [4.718, 3.345, 21.852], [6.47, 10.006, 22.344], [5.045, 3.666, 17.815], [6.472, 6.195, 23.863], [6.459, 9.396, 20.172], [8.227, 3.34, 21.854], [8.223, 5.868, 22.052], [0.118, 0.508, 14.416], [4.628, 3.168, 19.81], [4.719, 2.095, 23.436], [4.724, 7.342, 23.442], [9.972, 6.194, 23.868], [9.972, 4.755, 22.34], [0.035, 9.332, 15.378], [1.223, 7.34, 23.447], [5.214, 6.708, 19.024], [6.474, 8.637, 23.816], [3.971, 1.23, 16.609], [4.722, 8.594, 21.86], [6.468, 0.949, 23.865], [1.191, 8.403, 19.725], [7.905, 7.132, 18.41], [0.169, 5.052, 14.211], [3.075, 1.727, 12.191], [4.534, 5.934, 14.496], [9.533, 6.581, 16.338], [1.533, 4.312, 17.839], [0.936, 7.326, 14.536], [1.383, 10.406, 12.912], [1.287, 9.834, 18.274], [1.182, 2.161, 14.73], [8.69, 4.574, 15.366], [1.516, 3.837, 13.011], [8.388, 8.48, 16.073], [4.611, 9.299, 15.746], [2.507, 2.984, 16.265], [6.282, 7.867, 16.339], [6.913, 0.142, 15.97], [0.754, 7.386, 12.235], [2.997, 5.956, 18.393], [8.472, 8.089, 13.818]]}, "structure_after_r2SCAN": {"cell_angstrom": [10.5, 10.5, 29.0], "elements": "O O O Si O O Si O O Si Si Si O O Si Si O Si O Si O Si Si Si O O Si O Si O O O Si Si O O Si O O Si O O Si O O O O O O O O O O Si O Si Si O O Si O O O O O O O O Si O O O O O O O Hf Hf Hf Hf Hf Hf O Hf O Hf O O O O Hf O Hf O O O Hf O O Hf O O O O O O Hf Hf O O O O Hf Hf O O O O O O O O O O Hf O O O O O Hf Hf Hf Hf O Hf O Hf O O O O O Hf O O O Dy O O Pr O O O Pr Pr Dy Pr Dy O O O Dy O", "tags": "10010000100000111011110111110010001010000100001011110011000110000111010121122221211111121222112222112211111121212121211121222121221122221212122111111111111111111111", "positions_angstrom": [[9.398, 1.444, 16.051], [1.394, 6.51, 7.387], [8.62, 4.161, 5.13], [0.666, 6.458, 10.926], [8.257, 10.079, 8.669], [5.277, 7.773, 5.601], [3.845, 8.242, 6.169], [9.301, 0.424, 6.568], [4.793, 8.311, 10.101], [4.896, 7.31, 8.88], [1.675, 0.043, 8.755], [8.517, 4.153, 8.257], [9.757, 8.275, 7.301], [2.667, 0.768, 7.718], [7.824, 10.235, 10.239], [7.137, 2.434, 11.014], [5.781, 2.225, 11.929], [6.628, 7.547, 6.455], [4.438, 5.885, 9.513], [2.59, 0.189, 11.848], [4.081, 2.034, 9.855], [7.84, 8.017, 12.304], [4.367, 3.67, 6.172], [5.284, 9.202, 11.324], [8.2, 1.216, 10.842], [7.863, 6.45, 11.751], [8.526, 5.136, 11.101], [2.061, 5.611, 10.693], [2.022, 5.938, 6.004], [6.277, 7.185, 8.022], [8.424, 9.002, 11.109], [3.202, 4.806, 6.038], [3.911, 0.792, 6.707], [8.727, 9.536, 7.219], [6.514, 2.71, 9.513], [3.847, 7.892, 7.773], [7.975, 1.364, 15.179], [3.892, 2.138, 5.749], [4.679, 3.568, 7.762], [0.535, 7.675, 8.107], [0.061, 2.708, 6.298], [1.038, 7.292, 17.842], [7.195, 4.681, 5.8], [7.486, 8.92, 6.387], [1.434, 8.998, 8.351], [0.747, 5.16, 5.287], [7.167, 2.751, 15.384], [3.81, 9.864, 5.927], [0.106, 7.09, 9.547], [3.045, 4.508, 14.289], [6.234, 8.47, 12.426], [6.21, 10.269, 10.504], [7.202, 4.192, 7.338], [10.064, 4.243, 5.949], [7.922, 3.722, 11.675], [3.692, 5.64, 10.947], [5.148, 2.332, 8.69], [7.341, 6.294, 5.739], [0.371, 0.977, 8.554], [4.278, 2.523, 11.377], [2.136, 0.073, 10.302], [2.702, 7.331, 5.415], [9.688, 4.899, 7.4], [8.979, 2.593, 8.374], [5.714, 4.137, 5.322], [10.151, 5.15, 11.251], [3.898, 4.076, 11.445], [8.211, 5.05, 9.534], [9.943, 1.676, 7.422], [4.154, 6.538, 12.137], [5.21, 1.019, 7.703], [4.003, 9.867, 12.08], [9.915, 1.207, 23.542], [3.158, 7.908, 14.662], [9.977, 4.88, 19.705], [1.165, 3.6, 21.526], [2.918, 5.017, 22.008], [1.165, 2.354, 23.114], [8.171, 7.599, 23.118], [9.736, 6.35, 18.121], [6.417, 5.018, 22.007], [8.205, 3.621, 19.279], [7.475, 2.16, 18.192], [8.245, 8.937, 19.373], [9.91, 10.185, 19.862], [2.969, 0.761, 18.222], [4.048, 9.526, 17.651], [8.177, 8.848, 21.535], [6.576, 5.591, 15.158], [1.167, 6.128, 21.727], [9.918, 10.263, 22.02], [1.169, 8.849, 21.534], [10.086, 0.808, 17.988], [2.834, 7.638, 19.734], [9.921, 8.895, 23.497], [2.917, 8.897, 23.49], [8.166, 2.352, 23.112], [2.915, 3.65, 23.483], [4.957, 1.51, 18.738], [6.138, 6.271, 17.07], [9.916, 3.648, 23.488], [4.666, 0.879, 21.724], [4.244, 6.048, 16.447], [8.672, 1.077, 13.725], [9.926, 2.374, 19.255], [2.937, 10.112, 19.922], [4.582, 8.716, 19.441], [1.175, 3.473, 19.24], [4.668, 6.132, 21.719], [8.271, 4.826, 17.612], [6.414, 3.648, 23.478], [2.997, 4.739, 19.801], [2.915, 10.265, 22.017], [5.865, 2.075, 17.008], [2.922, 6.454, 23.536], [6.397, 4.395, 19.869], [8.169, 0.875, 21.728], [9.837, 7.636, 19.672], [1.358, 2.007, 17.558], [2.778, 2.284, 19.595], [2.916, 1.209, 23.539], [8.673, 9.894, 17.663], [1.164, 0.877, 21.729], [4.664, 3.605, 21.524], [6.416, 10.266, 22.016], [5.013, 3.818, 17.511], [6.418, 6.455, 23.535], [6.406, 9.645, 19.842], [8.172, 3.6, 21.526], [8.169, 6.128, 21.724], [0.069, 0.633, 14.268], [4.578, 3.373, 19.5], [4.665, 2.355, 23.108], [4.67, 7.601, 23.114], [9.917, 6.453, 23.54], [9.918, 5.015, 22.012], [-0.052, 9.499, 15.26], [1.168, 7.6, 23.119], [5.158, 6.974, 18.719], [6.419, 8.897, 23.488], [3.911, 1.435, 16.296], [4.668, 8.854, 21.532], [6.414, 1.208, 23.537], [1.146, 8.661, 19.414], [7.868, 7.401, 18.038], [0.114, 5.127, 14.084], [3.083, 1.756, 12.175], [4.5, 6.152, 14.295], [9.522, 6.754, 16.089], [1.443, 4.579, 17.558], [0.827, 7.43, 14.474], [1.388, 10.424, 12.857], [1.215, 10.083, 17.957], [1.185, 2.282, 14.524], [8.643, 4.7, 15.218], [1.456, 3.908, 12.846], [8.271, 8.614, 15.904], [4.538, 9.537, 15.44], [2.502, 3.253, 16.02], [6.128, 8.015, 16.012], [6.852, 0.282, 15.67], [0.77, 7.411, 12.159], [2.935, 6.204, 18.13], [8.55, 8.123, 13.704]]}, "notes_on_the_results": {"known_limit": "Where our DFT code holds a lanthanide's 4f shell in the core, it uses pslibrary's PAW files with an added f projector. That projector was set by agreement with VASP, so a repeat in VASP isn't wholly independent. "}, "run_times": ["melt and quench of 2 cells with the learned potential PET-MAD, 64 runs (164 atoms): 3,172 to 6,674 s each on 4 vCPUs (AMD EPYC, Intel Xeon).", "r²SCAN relaxation in our DFT code, 128 runs (164 atoms): 151 to 1,107 s each on 16 vCPUs (AMD EPYC, Intel Xeon).", "HSE06 single point in our DFT code, 4 runs (164 atoms): 592 to 872 s each on 16 vCPUs (AMD EPYC, Intel Xeon)."]}